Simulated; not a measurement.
{"formula": "Cs2Hg3I8", "space_group": "Cm", "property": "relaxed structure and ground state", "method": {"name": "HSEsol", "program": "dft", "in_general": "The crystal is relaxed with density functional theory in a plane-wave PAW code, using HSEsol, a hybrid of PBEsol with a quarter of exact exchange at short range, with spin. DFT starts from a learned potential's guess (PET-MAD or PET-OMat) where that lies near the starting structure, and from the starting structure too where the guess goes far. A few collinear magnetic orders are tried wherever a moment survives, and the relaxation keeps the starting symmetry unless such an order lowers it. All this is at 0 K, for perfectly ordered crystals, without zero-point energy, spin–orbit coupling, a Hubbard U or long-range dispersion forces. Here r²SCAN relaxes each crystal first and searches its magnetic orders. HSEsol then relaxes it again on a coarser k-mesh, and its energy is corrected to the usual mesh by the change that r²SCAN shows between the two. In HSE06, where we tested it, that leaves an error of about 2 meV per atom in an insulator, and up to 20 in a metal. Where both functionals give a crystal no moments and a gap of over 0.15 eV, and r²SCAN shows that the coarser mesh displaces its structure, that is corrected in the same way.", "caveats": ["Spin–orbit coupling, which is left out, may narrow this gap. In our tests on 207 iodides, pooled over methods from PBE and r²SCAN to hybrids and G₀W₀, it took 0.2 eV off the gap in the median, and up to 0.5.", "HSEsol keeps HSE06's screening length, which HSE06's authors chose partly by its agreement with 13 solids' measured band gaps, and this crystal may have been among them."]}, "values": {"volume_Å3_per_atom": 45.8, "density_g_per_cm3": 5.25, "formation_energy_eV_per_atom": -0.824, "band_gap_eV": 2.67, "least_direct_gap_eV": 2.67, "magnetic_order": "none"}, "structure": {"cell": {"a": 7.379, "b": 21.954, "c": 7.795, "beta": 109.42}, "sites": [["Cs", "4b", 0, 0.1332, 0], ["Hg", "2a", 0.2035, 0, 0.5255], ["Hg", "4b", 0.3512, 0.1926, 0.6257], ["I", "2a", 0.2854, 0, 0.8889], ["I", "2a", 0.8635, 0, 0.2536], ["I", "4b", -0.0002, 0.3086, 0.994], ["I", "4b", 0.4412, 0.3061, 0.4923], ["I", "4b", 0.443, 0.096, 0.4419]], "relaxed_in": "HSEsol", "starting_structure": "a calculated one from the Materials Project", "before_relaxation": {"space_group": "Cm", "cell": {"a": 7.494, "b": 22.362, "c": 7.89, "beta": 109.2}, "sites": [["Cs", "4b", 0, 0.1328, 0], ["Hg", "2a", 0.2146, 0, 0.5385], ["Hg", "4b", 0.3611, 0.1924, 0.6295], ["I", "2a", 0.3013, 0, 0.9017], ["I", "2a", 0.8767, 0, 0.2675], ["I", "4b", 0.0023, 0.3075, 0.9974], ["I", "4b", 0.451, 0.306, 0.4931], ["I", "4b", 0.4538, 0.0957, 0.4472]]}}, "notes_on_the_results": {"notes": ["Relaxed Cs₂Hg₃I₈: space group Cm, 13 atoms in the primitive cell, 45.80 Å³ per atom, 5.25 g/cm³", "Neighbours: Cs has 8 I at 3.85 to 4.22 Å [1 more I at 4.96 Å]. Hg1 has 4 I (2 at 2.69 and 2 at 2.96 Å) [HgI₄ tetrahedron, angles 91 to 131°]. Hg2 has 4 I at 2.71 to 2.86 Å [HgI₄ tetrahedron, angles 102 to 117°]. I1 and I2 have 1 Hg at 2.69 Å and 2 Cs at 3.85 to 3.87 Å. I3 has 1 Hg at 2.71 Å and 3 Cs (1 at 3.85, 1 at 3.89 and 1 at 3.92 Å). I4 has 2 Hg at 2.85 and 2.86 Å (103° apart) and 2 Cs at 4.06 and 4.22 Å. I5 has 2 Hg at 2.77 and 2.96 Å (100° apart) and 1 Cs at 3.97 Å.", "Formation energy: −0.824 eV per atom, from bcc Cs (space group Im-3m), solid Hg (space group R-3m) and solid I₂ (space group Cmce).", "Magnetism: no moments.", "r²SCAN had relaxed the crystal to 48.23 Å³ per atom.", "Band gap (HSEsol): 2.67 eV, direct, at Γ. Spin–orbit coupling, which is left out, may narrow this gap. In our tests on 207 iodides, pooled over methods from PBE and r²SCAN to hybrids and G₀W₀, it took 0.2 eV off the gap in the median, and up to 0.5. On this structure r²SCAN's gap is 2.19 eV, and direct."]}, "run_times": {"this_calculation": ["r²SCAN single point, 2 runs (13 atoms): 11 s (10 k-points) and 56 s (15 k-points, spin-polarised) on 4 vCPUs.", "r²SCAN single point (13 atoms, 75 k-points): 23 s on 16 vCPUs (Intel Xeon).", "r²SCAN relaxation, 2 runs (13 atoms): 15 s (15 k-points, 7 steps) and 24 s (60 k-points, 2 steps) on 16 vCPUs.", "HSEsol relaxation (13 atoms, 10 k-points, 7 steps): 13 min on 16 vCPUs (AMD EPYC).", "r²SCAN single point with band energies (13 atoms, 20 k-points, bands at 53 k-points): 16 s on 16 vCPUs (AMD EPYC).", "r²SCAN single point with band energies (13 atoms, 20 k-points, bands at 5 k-points): 19 s on 4 vCPUs (AMD EPYC).", "HSEsol single point with band energies (13 atoms, 20 k-points, bands at 2 k-points): 2.9 min on 32 vCPUs (Intel Xeon).", "Together these used 5.5 vCPU-hours."]}}